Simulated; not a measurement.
{"formula": "CsRb2HgH5", "space_group": "I4/mcm", "property": "effective masses", "method": {"name": "r²SCAN without spin–orbit coupling or phonons, as the bare bands' conductivity masses, averaged over each edge's carriers at 300 K", "program": "The DFT code and BoltzTraP2 26.3.1", "known_error": "In our tests against HSE06 with spin–orbit coupling, r²SCAN's mean masses were 8% off for the electrons of 12 semiconductors and 13% off for the holes of nine, which were mostly too light."}, "notes": ["A carrier's mass is the harmonic mean over directions.", "The distance to the next band is the least at one k-point, among the states within 0.1 eV of the edge.", "Coordinates of k are in the reciprocal axes of the conventional cell.", "The remaining notes are on the crystal's structure and ground state.", "The gap in r²SCAN is typically 20 to 30% too narrow, by our tests."], "values": {"electron_mass_mₑ": 0.62, "electron_masses_by_direction_mₑ": {"in the ab plane": 0.68, "along c": 0.51}, "electron_density_of_states_mass_mₑ": 1.5, "effective_density_of_conduction_states_at_300_K_per_cm3": 4.6e+19, "conduction_bottom_at": "near k = (0.29, 0, 0)", "distance_to_the_next_conduction_band_eV": 0.0, "hole_mass_mₑ": 1.1, "hole_masses_by_direction_mₑ": {"in the ab plane": 1.7, "along c": 0.67}, "hole_density_of_states_mass_mₑ": 1.1, "effective_density_of_valence_states_at_300_K_per_cm3": 3.1e+19, "valence_top_at": "Γ", "distance_to_the_next_valence_band_eV": 0.75}, "structure": {"cell": {"a": 8.109, "c": 12.242}, "sites": [["Cs", "4a", 0, 0, 0.25], ["Rb", "8h", 0.1803, 0.6803, 0], ["Hg", "4b", 0, 0.5, 0.25], ["H", "4c", 0, 0, 0], ["H", "16l", 0.1249, 0.6249, 0.3395]], "relaxed_in": "r²SCAN", "starting_structure": "a calculated one from the Alexandria database"}, "ground_state": {"method": "r²SCAN", "program": "dft", "energy_above_hull_meV_per_atom": 0, "magnetic_order": "none"}, "run_times": {"this_property": ["r²SCAN single point with band energies, 2 runs (18 atoms, 3×3×3 k-mesh): 9 s (bands at 1 k-point) and 15 s (bands at 18 k-points) on 4 vCPUs (Intel Xeon).", "r²SCAN single point with band energies, 5 runs (18 atoms, 3×3×3 k-mesh): from 12 s (bands at 105 k-points) to 37 s (bands at 320 k-points) on 16 vCPUs (Intel Xeon), summing to 2.0 min.", "BoltzTraP2, band interpolation and Boltzmann transport (18 atoms, 5 bands, 484 irreducible k-points): 11 s on 4 vCPUs (Intel Xeon).", "Together these used 35 vCPU-minutes."]}}